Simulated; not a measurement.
{"formula": "HgCd2O3", "space_group": "R-3m", "property": "barrier to an ion's migration", "of": {"ion": "Cd", "charge": 2, "mechanism": "interstitial", "path": "the easiest"}, "method": {"name": "r²SCAN in a supercell, on paths from nudged elastic bands in the learned potential PET-MAD", "program": "The DFT code, with UPET 0.3.1 and ASE 3.30 for the paths", "known_error": "For insulators' own interstitials we have compared only four barriers with measurements, and plain r²SCAN was 0.2 to 0.4 eV too low for F in three fluorites, and 0.06 for Ag in AgBr."}, "notes": ["The barrier is the least energy, above the lowest form of one isolated interstitial, at which the hops that were found join into an endless path. The energy to make the interstitial, its binding to other defects, and zero-point motion are left out.", "The supercell has 96 atoms and repeats every 11.9 Å, with the crystal's lattice held. The interstitial is made by adding Cd²⁺, against a uniform background charge, so no polaron goes with it.", "Within one search, any second potential only recalculates the energies, with no atom moved, and its figures aren't given here.", "The search follows a limited number of forms and hops, and can miss a lower path.", "Fixed settings of the search for hops, unless a run says otherwise: BFGS relaxes the defect's forms to 0.015 eV/Å or for 150 steps, whichever comes first. Each hop is first relaxed halfway along, in up to 5 of the roomiest ways past the atoms in between. Only hops that may bear on a barrier, and a few more, get a band, by one of those ways. Another way gets one only if its middle lies below that band's top, so a lower way can be missed. A band starts with 5 to 9 images between its ends, and has springs of 1 eV/Å² and the improved tangent. FIRE moves it to 0.3 eV/Å or for 25 steps, and then, with its top image climbing and looser limits for the others, to 0.04 eV/Å or for 80 steps. A band that passes a resting place is split there. A top image that hasn't settled is then moved on its own, by BFGS. A hop is given up if its ends relax to other places, if over 0.12 eV/Å is left on its top image, or if an atom jumps over 2.2 Å between images. In a larger cell BFGS relaxes each form and saddle to 0.01 eV/Å or for 110 steps, with a saddle kept from moving along its unstable mode, or along its band if none is found. It counts as lost there if its fastest atom's distance to one of its 4 nearest neighbours changes by over 0.3 Å. Any band still running 120 minutes into the search is stopped, and so is any relaxation at 180 minutes.", "Fixed settings of the denser bands in PET-MAD: up to 12 hops that still have no saddle, and may decide the easiest path or the barrier that was asked for, get such bands from two starts, and keep the lower. Those have 7 to 35 images between their ends, whatever number the run has set, and springs of 5 eV/Å². FIRE moves them whole for up to 250 steps, and only then do their top images climb, by BFGS. They are given up 220 minutes into the search, and in this potential the search's other two limits on time are 180 minutes longer than usual.", "Fixed settings of DFT's correction of a hop: it takes up to 10 quasi-Newton steps, which start from the potential's force constants and move no atom over 0.2 Å. They end once the next is predicted to change the energy by under 0.02 eV, or 0.06 after the last that is allowed, and that change is added. A saddle whose first forces reach 0.15 eV/Å (rms) is also tested by a step off it, if any step is left.", "The values leave out spin–orbit coupling.", "The remaining notes are on the crystal's structure and ground state.", "The gap of an oxide of Zn, Cd, In or tetravalent Sn in r²SCAN is often half the real one."], "caution": "Some of these results are doubtful; see the notes after them.", "values": {"barrier_eV": 0.36, "path_crosses_the_crystal": "in the ab plane", "hops_calculated_in_DFT": [{"between": "form B and form B", "atoms_move_by_Å": [2.02, 1.26, 1.26], "saddle_above_the_lowest_form_eV": 0.36}, {"between": "form A and form B", "atoms_move_in_step": false, "atoms_move_by_Å": [2.42, 2.39, 1.26], "saddle_above_the_lowest_form_eV": 0.36}, {"between": "form A and form B", "atoms_move_by_Å": [1.86, 1.36], "saddle_above_the_lowest_form_eV": 0.36}, {"between": "form B and form B", "atoms_move_in_step": false, "atoms_move_by_Å": [4.06, 1.26, 1.26], "saddle_above_the_lowest_form_eV": 0.36}, {"between": "form B and form B", "atoms_move_in_step": false, "atoms_move_by_Å": [5.3, 1.26, 1.26], "saddle_above_the_lowest_form_eV": 0.37}, {"between": "form A and form A", "length_Å": 3.42, "direction": "along a", "saddle_above_the_lowest_form_eV": 0.37}], "energy_above_the_lowest_form_eV": {"form A": 0.0, "form B": 0.36}, "neighbours_of_the_ion_that_moves_farthest": {"at_the_limiting_saddle": "4 O at 2.09 to 2.34 Å and 4 Cd at 2.62 to 2.76 Å", "nearest_other_atom_there": "O at 3.26 Å", "nearest_O_there_had_they_not_moved": "1.90 to 2.44 Å"}, "by_the_learned_potential_alone": {"barrier_without_size_correction_eV": null, "energies_along_the_limiting_hop_without_size_correction_eV": [0.44, 0.45, 0.42, 0.31, 0.26, 0.31, 0.43, 0.45, 0.45], "limiting_hop_bows_by_Å": 0.0}}, "structure": {"cell": {"a": 3.42, "c": 26.827}, "sites": [["Hg", "3a", 0, 0, 0], ["Cd", "6c", 0, 0, 0.2161], ["O", "3b", 0, 0, 0.5], ["O", "6c", 0, 0, 0.0736]], "relaxed_in": "r²SCAN", "starting_structure": "a calculated one from the Alexandria database"}, "ground_state": {"method": "r²SCAN", "program": "dft", "energy_above_hull_meV_per_atom": 7, "magnetic_order": "none"}, "notes_on_the_results": {"notes": ["The potential's own figures, the hops' lengths and the neighbours at the saddle come from structures that the learned potential PET-MAD relaxed and DFT didn't. The potential was trained on r²SCAN, and has no notion of charge.", "As the potential relaxes it in this supercell, without DFT, the interstitial can rest in several forms. Form A is at (0.33, 0.67, 0.27), with 4 O at 2.15 to 2.38 Å, 3 Hg at 2.91 Å and 3 Cd at 2.74 Å. Form B, which is 0.43 eV higher, is a pair of Cd atoms 2.62 Å apart, in place of one on a site of Cd.", "For the lowest interstitial, the limiting saddle, the other form and the other saddles, DFT's energy is that of a structure which the potential relaxed and DFT didn't, since DFT's forces on it were already small.", "The barrier isn't corrected for the strain between the defect and its periodic copies, which is often worth 0.1 eV. The potential's correction, from a cell of 192 atoms (13.7 Å), wasn't applied, since not every form and saddle could be followed into that cell. The potential's own barrier is about the same in both cells, at 0.44 and 0.44 eV.", "In the potential, and before any correction for the cell's size, the limiting hop has a resting place on the way, 0.19 eV below the saddle.", "On the potential's interstitial and saddle, r²SCAN found forces of 0.05 eV/Å (rms), for which the change from relaxing, under 0.02 eV, was only estimated.", "Of 28 candidate hops, the potential has a finished band for 18. The search dropped 7 of the 28 beforehand, for lying over about 5 eV halfway or for sliding to another resting place. With no correction for the cell's size, it has the limiting hop's top at 0.45 eV. The lowest hops that this calculation left to the potential are one from form A to form A, in which 2 atoms move together, by 2.43 and 2.42 Å, with its top at 0.81 eV; one from form A to form A, of 4.00 Å, at 1.19 eV by a path that bows 2.0 Å. Those with no finished band include one from form A to form B, in which 2 atoms move, by 3.37 and 1.26 Å, whose roughly relaxed middle lies at 1.08 eV.", "No barrier is given for all three directions, since with the charge of Cd as a simple ion, the saddle's supercell has no gap left, so either that isn't its charge or the supercell is too small.", "The potential's own barrier has no value, since the interstitial's forms shift against each other by 0.27 eV between supercells of 96 and 192 atoms. Taken as they stand, its energies give 0.44 eV in this supercell."]}, "run_times": {"this_property": ["The learned potential PET-MAD, relaxations and nudged elastic bands for an interstitial's hops, then single points of the smaller cell in PET-OMat (97 atoms, at least 18 paths, minima and saddles relaxed again with 193 atoms): 2.0 h on 16 vCPUs (AMD EPYC).", "The learned potential PET-MAD, finite-difference Hessian to precondition DFT's steps, 8 runs (97 atoms): 87 s to 2.1 min each on 4 vCPUs (AMD EPYC), summing to 14 min.", "r²SCAN single point (97 atoms, 4 k-points, charged cell): 41 s on 4 vCPUs (AMD EPYC).", "r²SCAN single point, 7 runs (97 atoms, 4 k-points, charged cell): 19 to 32 s each on 16 vCPUs (AMD EPYC), summing to 2.8 min.", "Together these used 33 vCPU-hours."]}}